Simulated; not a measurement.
{"formula": "Rb3MgGe2Br9", "space_group": "P-3m1", "property": "orbital make-up of the electronic states", "method": {"name": "r²SCAN+rVV10, with Löwdin's projections of the states", "program": "our DFT code", "known_error": "In our tests on 61 crystals, our DFT code and VASP agreed within 0.05 eV on a centre and 1 point on a share nine times in ten, but another choice of orbitals often changes a share by 10 to 60% of itself, and typically moves a centre by 0.1 eV, or by 0.3 for an early metal's d and 0.7 for a metal's p."}, "notes": ["Our DFT code projects the states on free atoms' orbitals, made orthogonal by Löwdin's method, and our own script averages over energy, so counts and shares are approximate.", "A shell's centre is the mean energy of the middle 80% of its filled states, over all its element's atoms, and its marks are the means around their 10% and 90% points. Its count includes its share of the bonds, so a formally empty shell has one too.", "Energies are from the valence-band top, and states are counted down to −17 eV. A shell may have gaps between its marks, so its centre is a mean and needn't be a level. Weight in a distant band can pull a mark far out, and the centre too.", "The shares of the highest filled and the lowest empty state are means over any states that are degenerate with them. Those within 0.3 eV can differ, since a flatter band nearby can outweigh that state.", "The rest of the states lies in shells that aren't named, such as most elements' outer s, or in no orbital, as between the atoms. Most metals' empty p shells aren't projected on, so their neighbours' counts and shares take in part of that weight.", "These states are calculated without spin–orbit coupling, which would split Br 4p and Rb 4p.", "The remaining notes are on the crystal's structure and ground state.", "The gap of a halide in r²SCAN+rVV10 is typically 25 to 35% too narrow, by our tests."], "values": {"filled_shells": {"Rb 4p": {"electrons_per_atom": 6.0, "centre_eV": -10.35, "lower_mark_eV": -10.4, "upper_mark_eV": -10.3}, "Ge 4s": {"electrons_per_atom": 1.9, "centre_eV": -6.33, "lower_mark_eV": -10.1, "upper_mark_eV": -0.4}, "Ge 4p": {"electrons_per_atom": 1.7, "centre_eV": null, "lower_mark_eV": null, "upper_mark_eV": -2.1}, "Br 4p": {"electrons_per_atom": 5.5, "centre_eV": -2.27, "lower_mark_eV": -4.1, "upper_mark_eV": -1.2}}, "shares_within_0.3_eV_of_the_valence_band_top_percent": {"Br 4p": 62, "Ge 4s": 29, "Ge 4p": 5, "the rest": 4}, "shares_within_0.3_eV_of_the_conduction_band_bottom_percent": {"Ge 4p": 68, "Br 4p": 6, "the rest": 25}, "shares_of_the_highest_filled_state_percent": {"Br 4p": 62, "Ge 4s": 30, "Ge 4p": 4, "the rest": 3}, "shares_of_the_lowest_empty_state_percent": {"Ge 4p": 70, "Br 4p": 2, "the rest": 29}}, "structure": {"cell": {"a": 7.659, "c": 9.378}, "sites": [["Rb", "1a", 0, 0, 0], ["Rb", "2d", "1/3", "2/3", 0.3398], ["Mg", "1b", 0, 0, 0.5], ["Ge", "2d", "1/3", "2/3", 0.8323], ["Br", "3e", 0.5, 0, 0], ["Br", "6i", 0.1629, 0.8371, 0.663]], "relaxed_in": "r²SCAN+rVV10", "starting_structure": "a calculated one from the Alexandria database"}, "ground_state": {"method": "r²SCAN+rVV10", "program": "our DFT code", "energy_above_hull_meV_per_atom": 37, "magnetic_order": "none"}, "notes_on_the_results": {"notes": ["Part of Ge 4p lies far down, among the s bands, which pull its lower mark down to −14.6 eV, and can pull its centre too, which comes out at −5.17 eV, so neither is given as a value.", "The highest energy at which Rb 4p holds most of the states is −10.31 eV, and the next band begins 1.55 eV above that."]}, "run_times": {"this_property": ["Our DFT code, r²SCAN+rVV10 single point with density of states (15 atoms, 48 k-points, 486-point k-mesh for the density of states): 36 s on 16 vCPUs (Intel Xeon)."]}}